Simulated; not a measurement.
{"material": "amorphous MgO on InGaSb₂", "family": "amorphous insulators on silicon, germanium and other cubic channels", "design": {"channel": "InGaSb2", "host": "Mg", "guest": null, "share": 0.5, "nitrogen": 0}, "what": "one periodic stack of amorphous MgO and InGaSb₂(001), with two interfaces", "formula": "Ga24In24Mg107O119Sb40", "method": "A stack is periodic, with two abrupt interfaces on InGaSb₂(001), and has no native oxide, interlayer, hydrogen or fixed charge. Both of the channel's faces end in Ga and In. The insulator has just enough extra anions to take the electrons of the faces' cut bonds. The channel is an unstrained, ordered cell of eight atoms, and not a random alloy. The insulator was melted and quenched between the faces by the learned potential PET-MAD, with every mass set to 25 u, under restraints that keep the channel whole, its back bonds free of anions, the anions apart and the film unpolarised. Then r²SCAN relaxed it for up to about eight steps at one k-point, with the channel's inner planes held, and lined up the two sides by the potentials at their atoms. The insulator's edges are medians over 6 cells of the glass alone, which PET-MAD quenched and r²SCAN relaxed. They are from PBE0 with 1/ε∞ of exact exchange, in one snapshot of PET-MAD's zero-point and 300 K vibrations. The channel's edges are HSE06's at r²SCAN's lattice, with the valence edge raised as spin–orbit coupling raises r²SCAN's. The code is our DFT code, but for the channel's lattice and spin–orbit shift and the glass's ε∞, which are VASP's.", "check_against_measurements": {"summary": "This method failed its check, against internal photoemission from one group on 12 channels and photoemission from seven groups on silicon. Between channels, a change in the insulator's conduction edge over the channel's valence edge was 0.68 eV off (root mean square), where 0.5 was allowed and predicting no change gives 0.70. A change of insulator was 0.69 eV off for electrons, against 0.64, and 0.87 for holes, against 0.92. Without silica, both were about twice as far off as predicting no change. Against internal photoemission, the conduction edges of insulators other than silica lay 0.5 eV too low on silicon, on average, and 0.5 eV too high on germanium. Barriers for holes were 0.7 eV too high on average, and Al₂O₃'s and HfO₂'s on silicon 0.9 to 2.3 eV too high. Nine of the alloy channels weren't compared, SiGe among them. The channel's gap, which the barrier for electrons subtracts, is unchecked, as are the density, the permittivity and the bonds.", "properties": {}}, "caveats": ["The potential feels no long-range field, and it sets where the ions near the interface end up, and so the interface's dipole. Melting eight pairs again in r²SCAN moved their mean barriers by up to 0.7 eV, and the standard errors leave that out.", "A stack has a gap if r²SCAN gives it over 0.3 eV at its one k-point. The others are averaged in, and the mean is unsound if they are the majority.", "By our own rule, a cell is partly crystallised if its cations' strongest Bragg peak is over half a perfect crystal's. Glassy ones have 0.15 to 0.4 of it, and some lie between.", "The hybrid's gaps of these glasses can miss those of real films by about 2 eV either way. Silica's is 9.9 eV against a measured 8.9 (Afanas'ev and Stesmans, 2000)."], "caution": "Some of these results are doubtful; see the notes after them.", "this_stack": {"electron_barrier_ev": 2.37, "hole_barrier_ev": 3.17, "r2scan_gap_at_one_k_point_ev": 1.063}, "mean_of_all_stacks": {"electron_barrier_ev": 2.427, "hole_barrier_ev": 3.113, "percent_with_a_gap": 90.0}, "partly_crystallised": false, "strongest_bragg_peak_of_the_cations": 0.172, "mean_atom_of_the_channel_faces": {"bonds_to_insulator_anions": 2.125, "bonds_to_insulator_cations": 0.562, "bonds_along_the_face": 0.0, "share_with_under_four_bonds": 0.0}, "largest_force_left_ev_angstrom": 0.064, "quench_ps": 14.1, "structure_from_learned_potential": {"lattice_angstrom": [[12.697, 0.0, 0.0], [0.0, 12.697, 0.0], [0.0, 0.0, 34.577]], "sites_fractional": [["Ga", 0.0494, 0.0452, 0.463], ["In", 0.2731, 0.2368, 0.4519], ["Ga", 0.0325, 0.5276, 0.4564], ["In", 0.1972, 0.755, 0.4771], ["Ga", 0.5349, 0.0286, 0.4536], ["In", 0.7446, 0.2358, 0.4617], ["Ga", 0.5081, 0.5456, 0.4473], ["In", 0.7389, 0.7134, 0.4662], ["Sb", 0.1308, 0.3773, 0.4143], ["Sb", 0.402, 0.1206, 0.4047], ["Sb", 0.115, 0.8824, 0.4184], ["Sb", 0.3674, 0.661, 0.4136], ["Sb", 0.6158, 0.3764, 0.4149], ["Sb", 0.9005, 0.1351, 0.4165], ["Sb", 0.6318, 0.8688, 0.4179], ["Sb", 0.89, 0.6282, 0.4143], ["Ga", 0.0083, 0.2584, 0.367], ["In", 0.2502, 0.9965, 0.3673], ["Ga", 0.0021, 0.7548, 0.3681], ["In", 0.2613, 0.5111, 0.3681], ["Ga", 0.5098, 0.2579, 0.3646], ["In", 0.7569, 0.0028, 0.3698], ["Ga", 0.5031, 0.7556, 0.3678], ["In", 0.7518, 0.4994, 0.3685], ["Sb", 0.1164, 0.125, 0.3213], ["Sb", 0.3836, 0.375, 0.3213], ["Sb", 0.1164, 0.625, 0.3213], ["Sb", 0.3836, 0.875, 0.3213], ["Sb", 0.6164, 0.125, 0.3213], ["Sb", 0.8836, 0.375, 0.3213], ["Sb", 0.6164, 0.625, 0.3213], ["Sb", 0.8836, 0.875, 0.3213], ["Ga", 0.0, 0.0, 0.2754], ["In", 0.25, 0.25, 0.2754], ["Ga", 0.0, 0.5, 0.2754], ["In", 0.25, 0.75, 0.2754], ["Ga", 0.5, 0.0, 0.2754], ["In", 0.75, 0.25, 0.2754], ["Ga", 0.5, 0.5, 0.2754], ["In", 0.75, 0.75, 0.2754], ["Sb", 0.1164, 0.375, 0.2295], ["Sb", 0.3836, 0.125, 0.2295], ["Sb", 0.1164, 0.875, 0.2295], ["Sb", 0.3836, 0.625, 0.2295], ["Sb", 0.6164, 0.375, 0.2295], ["Sb", 0.8836, 0.125, 0.2295], ["Sb", 0.6164, 0.875, 0.2295], ["Sb", 0.8836, 0.625, 0.2295], ["Ga", 0.0, 0.25, 0.1836], ["In", 0.25, 0.0, 0.1836], ["Ga", 0.0, 0.75, 0.1836], ["In", 0.25, 0.5, 0.1836], ["Ga", 0.5, 0.25, 0.1836], ["In", 0.75, 0.0, 0.1836], ["Ga", 0.5, 0.75, 0.1836], ["In", 0.75, 0.5, 0.1836], ["Sb", 0.1164, 0.125, 0.1377], ["Sb", 0.3836, 0.375, 0.1377], ["Sb", 0.1164, 0.625, 0.1377], ["Sb", 0.3836, 0.875, 0.1377], ["Sb", 0.6164, 0.125, 0.1377], ["Sb", 0.8836, 0.375, 0.1377], ["Sb", 0.6164, 0.625, 0.1377], ["Sb", 0.8836, 0.875, 0.1377], ["Ga", 0.0014, 0.9993, 0.0928], ["In", 0.2474, 0.2498, 0.0897], ["Ga", 0.9933, 0.5047, 0.091], ["In", 0.246, 0.752, 0.0936], ["Ga", 0.4998, 0.0, 0.0896], ["In", 0.7494, 0.2519, 0.0886], ["Ga", 0.5006, 0.5006, 0.0945], ["In", 0.7563, 0.7416, 0.0917], ["Sb", 0.1022, 0.3705, 0.0464], ["Sb", 0.3693, 0.1142, 0.0392], ["Sb", 0.1045, 0.8623, 0.0463], ["Sb", 0.3791, 0.6209, 0.052], ["Sb", 0.6062, 0.3911, 0.0417], ["Sb", 0.8879, 0.1149, 0.0446], ["Sb", 0.6176, 0.8654, 0.0466], ["Sb", 0.8609, 0.6038, 0.0413], ["Ga", 0.0087, 0.2253, 0.9966], ["In", 0.2557, 0.9388, 0.9944], ["Ga", 0.9728, 0.7405, 0.0011], ["In", 0.2554, 0.4854, 0.0077], ["Ga", 0.462, 0.2827, 0.0013], ["In", 0.7852, 0.9529, 0.0037], ["Ga", 0.4793, 0.7516, 0.0052], ["In", 0.6713, 0.5487, 0.9846], ["O", 0.5864, 0.6579, 0.6972], ["Mg", 0.3877, 0.3914, 0.5217], ["O", 0.6939, 0.8355, 0.6743], ["O", 0.6818, 0.7844, 0.5935], ["O", 0.642, 0.4802, 0.7517], ["Mg", 0.139, 0.0307, 0.7233], ["O", 0.9775, 0.0816, 0.7214], ["Mg", 0.7034, 0.6402, 0.5674], ["Mg", 0.7968, 0.3344, 0.7047], ["O", 0.6501, 0.6496, 0.8763], ["Mg", 0.443, 0.1335, 0.7611], ["Mg", 0.8324, 0.8968, 0.6814], ["Mg", 0.0226, 0.3834, 0.705], ["O", 0.1559, 0.0712, 0.8677], ["Mg", 0.8944, 0.4964, 0.5477], ["Mg", 0.8763, 0.1584, 0.9019], ["O", 0.9268, 0.2839, 0.6755], ["O", 0.2642, 0.5656, 0.9565], ["O", 0.1113, 0.7007, 0.6286], ["O", 0.4409, 0.4258, 0.5785], ["O", 0.1187, 0.2974, 0.739], ["O", 0.9269, 0.8508, 0.5754], ["Mg", 0.6343, 0.9397, 0.907], ["O", 0.0991, 0.9749, 0.6023], ["Mg", 0.8687, 0.7511, 0.9264], ["O", 0.3853, 0.2489, 0.4982], ["O", 0.027, 0.6926, 0.9536], ["Mg", 0.1577, 0.5084, 0.8582], ["O", 0.7078, 0.9972, 0.5715], ["Mg", 0.323, 0.6175, 0.7817], ["Mg", 0.9073, 0.5969, 0.6981], ["Mg", 0.3063, 0.5125, 0.7127], ["Mg", 0.8827, 0.7673, 0.7767], ["O", 0.299, 0.1191, 0.7293], ["O", 0.4655, 0.0042, 0.4992], ["O", 0.5382, 0.8984, 0.8262], ["O", 0.0508, 0.2424, 0.5359], ["O", 0.3442, 0.0506, 0.6334], ["Mg", 0.4017, 0.6124, 0.9349], ["Mg", 0.0317, 0.7638, 0.8525], ["O", 0.4503, 0.5085, 0.495], ["Mg", 0.7403, 0.3476, 0.5585], ["O", 0.3378, 0.3512, 0.9811], ["Mg", 0.8019, 0.1908, 0.798], ["O", 0.6766, 0.2555, 0.6033], ["O", 0.3835, 0.1218, 0.8163], ["Mg", 0.025, 0.9084, 0.9383], ["Mg", 0.918, 0.3797, 0.7867], ["Mg", 0.5441, 0.7561, 0.8573], ["O", 0.7613, 0.6497, 0.9501], ["O", 0.5502, 0.983, 0.6442], ["O", 0.52, 0.2662, 0.8769], ["Mg", 0.7973, 0.5049, 0.6319], ["O", 0.9004, 0.6178, 0.6397], ["Mg", 0.2609, 0.2218, 0.9653], ["O", 0.8822, 0.6489, 0.879], ["Mg", 0.0152, 0.3585, 0.9213], ["O", 0.9518, 0.8589, 0.8901], ["Mg", 0.7555, 0.1195, 0.6045], ["Mg", 0.3995, 0.6283, 0.5277], ["Mg", 0.5367, 0.2196, 0.5072], ["O", 0.7943, 0.3107, 0.7593], ["Mg", 0.8351, 0.9615, 0.9183], ["O", 0.5251, 0.0599, 0.7233], ["O", 0.6593, 0.5697, 0.6204], ["Mg", 0.6794, 0.9235, 0.6256], ["O", 0.2008, 0.5327, 0.7562], ["Mg", 0.2686, 0.1803, 0.8611], ["Mg", 0.2472, 0.7118, 0.8584], ["O", 0.7957, 0.0505, 0.871], ["O", 0.0019, 0.2373, 0.8887], ["Mg", 0.2943, 0.4803, 0.5859], ["Mg", 0.0548, 0.9205, 0.5517], ["Mg", 0.1355, 0.8573, 0.6415], ["Mg", 0.4423, 0.6868, 0.7128], ["O", 0.9868, 0.4604, 0.5023], ["Mg", 0.5234, 0.2838, 0.8217], ["Mg", 0.0547, 0.592, 0.7629], ["Mg", 0.6693, 0.9243, 0.7912], ["Mg", 0.3218, 0.6729, 0.6317], ["Mg", 0.4485, 0.1673, 0.911], ["Mg", 0.9488, 0.9894, 0.6184], ["Mg", 0.9263, 0.5559, 0.834], ["O", 0.3195, 0.4915, 0.6448], ["Mg", 0.0574, 0.2833, 0.8406], ["O", 0.4794, 0.6693, 0.8171], ["O", 0.9516, 0.479, 0.7425], ["O", 0.1653, 0.1283, 0.4746], ["Mg", 0.7797, 0.8606, 0.5584], ["Mg", 0.547, 0.3775, 0.9134], ["O", 0.1785, 0.9005, 0.9414], ["Mg", 0.6031, 0.5015, 0.5178], ["O", 0.8687, 0.4044, 0.5939], ["O", 0.3071, 0.6268, 0.5754], ["O", 0.9578, 0.0473, 0.9315], ["Mg", 0.9581, 0.7473, 0.62], ["O", 0.1316, 0.4401, 0.5936], ["O", 0.8016, 0.7398, 0.522], ["O", 0.5345, 0.657, 0.9673], ["Mg", 0.6117, 0.266, 0.6567], ["Mg", 0.6882, 0.3855, 0.7964], ["O", 0.1319, 0.0658, 0.7773], ["O", 0.4736, 0.9071, 0.5703], ["O", 0.8103, 0.0202, 0.6479], ["Mg", 0.4364, 0.529, 0.85], ["Mg", 0.7929, 0.5206, 0.7541], ["O", 0.8125, 0.4803, 0.8098], ["Mg", 0.2949, 0.4072, 0.9223], ["O", 0.0502, 0.4429, 0.8209], ["Mg", 0.8663, 0.9321, 0.8452], ["O", 0.3649, 0.9918, 0.8956], ["Mg", 0.0177, 0.8299, 0.7093], ["Mg", 0.9601, 0.7312, 0.5357], ["Mg", 0.5122, 0.5547, 0.6013], ["O", 0.2606, 0.0024, 0.5396], ["O", 0.2759, 0.8363, 0.6123], ["O", 0.2443, 0.4316, 0.5321], ["O", 0.7863, 0.4805, 0.6882], ["O", 0.3525, 0.3642, 0.7151], ["O", 0.525, 0.2334, 0.9569], ["O", 0.5679, 0.0717, 0.8956], ["O", 0.7521, 0.0592, 0.7706], ["O", 0.8334, 0.2593, 0.5144], ["O", 0.0804, 0.4933, 0.6709], ["Mg", 0.2506, 0.9861, 0.5955], ["O", 0.9286, 0.3025, 0.9647], ["Mg", 0.766, 0.7359, 0.8579], ["O", 0.7191, 0.2044, 0.6903], ["Mg", 0.4974, 0.3895, 0.7377], ["Mg", 0.1693, 0.3939, 0.7815], ["O", 0.7449, 0.2275, 0.9176], ["Mg", 0.9307, 0.2855, 0.6192], ["O", 0.7764, 0.8296, 0.8149], ["O", 0.1061, 0.7913, 0.5297], ["Mg", 0.9959, 0.5809, 0.9135], ["O", 0.6283, 0.1253, 0.4783], ["O", 0.3253, 0.7636, 0.5156], ["O", 0.7482, 0.8343, 0.9039], ["Mg", 0.6911, 0.7461, 0.7233], ["O", 0.9526, 0.233, 0.8032], ["O", 0.2044, 0.2716, 0.8186], ["O", 0.1207, 0.1773, 0.9675], ["Mg", 0.394, 0.0375, 0.69], ["O", 0.1578, 0.8945, 0.6991], ["Mg", 0.8969, 0.9949, 0.7612], ["Mg", 0.6389, 0.7254, 0.9272], ["O", 0.4753, 0.7149, 0.6255], ["Mg", 0.973, 0.3136, 0.4967], ["O", 0.1293, 0.6072, 0.483], ["Mg", 0.6651, 0.1775, 0.8715], ["O", 0.5977, 0.3427, 0.5301], ["Mg", 0.4101, 0.369, 0.661], ["O", 0.5347, 0.8247, 0.908], ["O", 0.1719, 0.8458, 0.8469], ["O", 0.8995, 0.8529, 0.9734], ["Mg", 0.1844, 0.4123, 0.6452], ["Mg", 0.8035, 0.3562, 0.9383], ["O", 0.0105, 0.0327, 0.5163], ["Mg", 0.2232, 0.7516, 0.5667], ["Mg", 0.5701, 0.011, 0.5437], ["Mg", 0.6356, 0.5145, 0.6946], ["O", 0.3536, 0.7586, 0.7583], ["O", 0.5468, 0.6333, 0.5512], ["Mg", 0.105, 0.9773, 0.8225], ["Mg", 0.5322, 0.7698, 0.5763], ["Mg", 0.2474, 0.2584, 0.7096], ["Mg", 0.3965, 0.8583, 0.924], ["Mg", 0.2504, 0.151, 0.7863], ["O", 0.8831, 0.8679, 0.7321], ["O", 0.2865, 0.5723, 0.8354], ["Mg", 0.4767, 0.8077, 0.785], ["Mg", 0.1378, 0.6356, 0.6809], ["O", 0.8106, 0.665, 0.7397], ["Mg", 0.4865, 0.0911, 0.6138], ["O", 0.8988, 0.4605, 0.9115], ["O", 0.2227, 0.2724, 0.6555], ["Mg", 0.2844, 0.8165, 0.7137], ["O", 0.4281, 0.4817, 0.9051], ["O", 0.29, 0.6704, 0.6885], ["O", 0.5003, 0.1458, 0.5593], ["Mg", 0.9273, 0.1508, 0.5416], ["O", 0.1129, 0.6461, 0.8821], ["O", 0.4099, 0.8789, 0.69], ["O", 0.9687, 0.9301, 0.8053], ["Mg", 0.5647, 0.9207, 0.7009], ["O", 0.9968, 0.6035, 0.5624], ["O", 0.3865, 0.8426, 0.9809], ["Mg", 0.3596, 0.1266, 0.534], ["O", 0.553, 0.3927, 0.6806], ["Mg", 0.3738, 0.9053, 0.5256], ["O", 0.323, 0.7283, 0.9072], ["Mg", 0.1492, 0.1181, 0.5319], ["O", 0.6753, 0.4473, 0.9351], ["Mg", 0.5309, 0.2952, 0.582], ["O", 0.5346, 0.2538, 0.7638], ["O", 0.4294, 0.5524, 0.7448], ["Mg", 0.4623, 0.0124, 0.8526], ["O", 0.1465, 0.4242, 0.9049], ["Mg", 0.0342, 0.5524, 0.6163], ["Mg", 0.0811, 0.1262, 0.9144], ["O", 0.5262, 0.4388, 0.8171], ["O", 0.9693, 0.8653, 0.6559], ["O", 0.9075, 0.1436, 0.5966], ["O", 0.3061, 0.2353, 0.9122], ["O", 0.9872, 0.6767, 0.8053], ["O", 0.7441, 0.5066, 0.5428], ["Mg", 0.648, 0.1557, 0.7385], ["Mg", 0.3052, 0.1964, 0.6207], ["O", 0.4616, 0.2391, 0.6323], ["Mg", 0.7636, 0.5512, 0.902], ["O", 0.6821, 0.2498, 0.8242], ["Mg", 0.4228, 0.8802, 0.6317], ["Mg", 0.8645, 0.1385, 0.6856], ["Mg", 0.6466, 0.1407, 0.9459], ["O", 0.0348, 0.683, 0.7172], ["O", 0.7142, 0.0057, 0.9533], ["O", 0.5967, 0.841, 0.7505], ["Mg", 0.1643, 0.3213, 0.5588], ["O", 0.252, 0.1973, 0.5681], ["Mg", 0.1839, 0.6889, 0.9344], ["O", 0.6328, 0.5915, 0.47], ["Mg", 0.5452, 0.561, 0.7833], ["Mg", 0.1186, 0.527, 0.5333], ["Mg", 0.2224, 0.944, 0.8878], ["Mg", 0.0337, 0.181, 0.7609], ["Mg", 0.628, 0.7089, 0.646]]}, "structure_after_r2scan": {"lattice_angstrom": [[12.697, 0.0, 0.0], [0.0, 12.697, 0.0], [0.0, 0.0, 34.577]], "sites_fractional": [["Ga", 0.0368, 0.0454, 0.4615], ["In", 0.2634, 0.232, 0.451], ["Ga", 0.027, 0.5239, 0.4554], ["In", 0.184, 0.7543, 0.4795], ["Ga", 0.5266, 0.0252, 0.4536], ["In", 0.7311, 0.2387, 0.4626], ["Ga", 0.4992, 0.5436, 0.4461], ["In", 0.7291, 0.7081, 0.4655], ["Sb", 0.1296, 0.3777, 0.4133], ["Sb", 0.3971, 0.1198, 0.4041], ["Sb", 0.1076, 0.8802, 0.4191], ["Sb", 0.3638, 0.6637, 0.4124], ["Sb", 0.6087, 0.3766, 0.4143], ["Sb", 0.8915, 0.1416, 0.4164], ["Sb", 0.6257, 0.8669, 0.4181], ["Sb", 0.8857, 0.6285, 0.4143], ["Ga", 0.0069, 0.2581, 0.367], ["In", 0.2461, 0.9921, 0.3681], ["Ga", 1.0, 0.7538, 0.3681], ["In", 0.2619, 0.5115, 0.3678], ["Ga", 0.5069, 0.2558, 0.3642], ["In", 0.7546, 0.0006, 0.3708], ["Ga", 0.5016, 0.7536, 0.367], ["In", 0.75, 0.4975, 0.3689], ["Sb", 0.1164, 0.125, 0.3213], ["Sb", 0.3836, 0.375, 0.3213], ["Sb", 0.1164, 0.625, 0.3213], ["Sb", 0.3836, 0.875, 0.3213], ["Sb", 0.6164, 0.125, 0.3213], ["Sb", 0.8836, 0.375, 0.3213], ["Sb", 0.6164, 0.625, 0.3213], ["Sb", 0.8836, 0.875, 0.3213], ["Ga", 0.0, 0.0, 0.2754], ["In", 0.25, 0.25, 0.2754], ["Ga", 0.0, 0.5, 0.2754], ["In", 0.25, 0.75, 0.2754], ["Ga", 0.5, 0.0, 0.2754], ["In", 0.75, 0.25, 0.2754], ["Ga", 0.5, 0.5, 0.2754], ["In", 0.75, 0.75, 0.2754], ["Sb", 0.1164, 0.375, 0.2295], ["Sb", 0.3836, 0.125, 0.2295], ["Sb", 0.1164, 0.875, 0.2295], ["Sb", 0.3836, 0.625, 0.2295], ["Sb", 0.6164, 0.375, 0.2295], ["Sb", 0.8836, 0.125, 0.2295], ["Sb", 0.6164, 0.875, 0.2295], ["Sb", 0.8836, 0.625, 0.2295], ["Ga", 0.0, 0.25, 0.1836], ["In", 0.25, 0.0, 0.1836], ["Ga", 0.0, 0.75, 0.1836], ["In", 0.25, 0.5, 0.1836], ["Ga", 0.5, 0.25, 0.1836], ["In", 0.75, 0.0, 0.1836], ["Ga", 0.5, 0.75, 0.1836], ["In", 0.75, 0.5, 0.1836], ["Sb", 0.1164, 0.125, 0.1377], ["Sb", 0.3836, 0.375, 0.1377], ["Sb", 0.1164, 0.625, 0.1377], ["Sb", 0.3836, 0.875, 0.1377], ["Sb", 0.6164, 0.125, 0.1377], ["Sb", 0.8836, 0.375, 0.1377], ["Sb", 0.6164, 0.625, 0.1377], ["Sb", 0.8836, 0.875, 0.1377], ["Ga", 0.9985, 0.0018, 0.0922], ["In", 0.2466, 0.2497, 0.0899], ["Ga", 0.9907, 0.5069, 0.0912], ["In", 0.2423, 0.7553, 0.0935], ["Ga", 0.4987, 0.0014, 0.0896], ["In", 0.7473, 0.2539, 0.0882], ["Ga", 0.5005, 0.5013, 0.0943], ["In", 0.7529, 0.7442, 0.091], ["Sb", 0.1017, 0.3744, 0.0476], ["Sb", 0.3686, 0.1154, 0.0396], ["Sb", 0.1012, 0.865, 0.0458], ["Sb", 0.3792, 0.6258, 0.0529], ["Sb", 0.6051, 0.3927, 0.041], ["Sb", 0.8855, 0.1202, 0.0439], ["Sb", 0.6143, 0.8686, 0.0455], ["Sb", 0.8589, 0.6052, 0.0409], ["Ga", 0.0016, 0.2408, 0.9969], ["In", 0.2483, 0.9505, 0.9946], ["Ga", 0.9686, 0.745, 0.0008], ["In", 0.2585, 0.4865, 0.0101], ["Ga", 0.459, 0.2832, 0.0019], ["In", 0.7802, 0.9602, 0.0029], ["Ga", 0.4718, 0.7583, 0.0045], ["In", 0.6658, 0.5533, 0.9842], ["O", 0.5717, 0.6584, 0.6957], ["Mg", 0.3753, 0.3881, 0.5192], ["O", 0.6817, 0.8345, 0.6732], ["O", 0.6671, 0.783, 0.5922], ["O", 0.6279, 0.4832, 0.7515], ["Mg", 0.1261, 0.0337, 0.7245], ["O", 0.963, 0.0847, 0.7215], ["Mg", 0.6901, 0.6378, 0.5658], ["Mg", 0.7815, 0.3356, 0.7042], ["O", 0.6399, 0.6556, 0.876], ["Mg", 0.4264, 0.1345, 0.7603], ["Mg", 0.8185, 0.8982, 0.6811], ["Mg", 0.0069, 0.3863, 0.7043], ["O", 0.1459, 0.0828, 0.8672], ["Mg", 0.8818, 0.4939, 0.5447], ["Mg", 0.8688, 0.1665, 0.8987], ["O", 0.9114, 0.2844, 0.6751], ["O", 0.2631, 0.5609, 0.9575], ["O", 0.0949, 0.7045, 0.6252], ["O", 0.4303, 0.4249, 0.5751], ["O", 0.1039, 0.3015, 0.7384], ["O", 0.9122, 0.8497, 0.5747], ["Mg", 0.6174, 0.9433, 0.9097], ["O", 0.0849, 0.9757, 0.6013], ["Mg", 0.8564, 0.762, 0.9266], ["O", 0.3738, 0.244, 0.4973], ["O", 0.0221, 0.6939, 0.9541], ["Mg", 0.146, 0.5134, 0.8573], ["O", 0.6946, 0.9959, 0.5711], ["Mg", 0.3091, 0.6237, 0.7823], ["Mg", 0.893, 0.5989, 0.6973], ["Mg", 0.2911, 0.5177, 0.7144], ["Mg", 0.8659, 0.7686, 0.7759], ["O", 0.2828, 0.1211, 0.729], ["O", 0.4554, 0.0042, 0.4992], ["O", 0.5249, 0.9024, 0.8253], ["O", 0.0395, 0.2393, 0.5335], ["O", 0.3292, 0.0495, 0.6329], ["Mg", 0.3959, 0.6177, 0.935], ["Mg", 0.018, 0.7722, 0.852], ["O", 0.4384, 0.5061, 0.493], ["Mg", 0.7275, 0.3451, 0.5568], ["O", 0.3355, 0.3535, 0.9828], ["Mg", 0.7883, 0.1967, 0.796], ["O", 0.6666, 0.258, 0.6029], ["O", 0.3707, 0.1275, 0.8163], ["Mg", 0.013, 0.9211, 0.9384], ["Mg", 0.9063, 0.3861, 0.7871], ["Mg", 0.5333, 0.7615, 0.8566], ["O", 0.7531, 0.6564, 0.9498], ["O", 0.536, 0.9791, 0.643], ["O", 0.5121, 0.2721, 0.8764], ["Mg", 0.782, 0.5051, 0.6314], ["O", 0.8853, 0.6182, 0.6389], ["Mg", 0.254, 0.23, 0.9653], ["O", 0.8706, 0.6593, 0.8787], ["Mg", 0.0094, 0.3687, 0.9214], ["O", 0.9389, 0.8683, 0.8905], ["Mg", 0.7422, 0.1192, 0.6038], ["Mg", 0.3849, 0.6277, 0.5257], ["Mg", 0.5246, 0.2123, 0.5067], ["O", 0.7843, 0.3195, 0.7589], ["Mg", 0.822, 0.9725, 0.9163], ["O", 0.5074, 0.0582, 0.7226], ["O", 0.6463, 0.5685, 0.6185], ["Mg", 0.6661, 0.9218, 0.6248], ["O", 0.187, 0.538, 0.7575], ["Mg", 0.2588, 0.1916, 0.8611], ["Mg", 0.2334, 0.7197, 0.8596], ["O", 0.7869, 0.0609, 0.8687], ["O", 0.9954, 0.2463, 0.8897], ["Mg", 0.2831, 0.4787, 0.583], ["Mg", 0.0411, 0.9195, 0.5508], ["Mg", 0.12, 0.8635, 0.6422], ["Mg", 0.4293, 0.6919, 0.7123], ["O", 0.9761, 0.4561, 0.5002], ["Mg", 0.5107, 0.2862, 0.8209], ["Mg", 0.0414, 0.5982, 0.7615], ["Mg", 0.6549, 0.9269, 0.7897], ["Mg", 0.3149, 0.6638, 0.6314], ["Mg", 0.4415, 0.1742, 0.9106], ["Mg", 0.9347, 0.9906, 0.6177], ["Mg", 0.9149, 0.5625, 0.8337], ["O", 0.31, 0.4944, 0.6413], ["Mg", 0.0456, 0.2874, 0.8403], ["O", 0.4685, 0.674, 0.8167], ["O", 0.9399, 0.4841, 0.7418], ["O", 0.1546, 0.1254, 0.4731], ["Mg", 0.7653, 0.859, 0.5575], ["Mg", 0.5395, 0.3834, 0.9128], ["O", 0.165, 0.9385, 0.9425], ["Mg", 0.5889, 0.4972, 0.5171], ["O", 0.865, 0.4103, 0.5941], ["O", 0.2874, 0.6273, 0.5729], ["O", 0.9436, 0.0582, 0.9315], ["Mg", 0.9426, 0.7478, 0.62], ["O", 0.1197, 0.4379, 0.5916], ["O", 0.788, 0.7364, 0.5216], ["O", 0.5271, 0.6611, 0.9676], ["Mg", 0.5974, 0.2697, 0.6561], ["Mg", 0.676, 0.3921, 0.7969], ["O", 0.1173, 0.0731, 0.778], ["O", 0.4563, 0.9032, 0.5697], ["O", 0.7965, 0.0217, 0.6475], ["Mg", 0.4243, 0.533, 0.8495], ["Mg", 0.78, 0.5214, 0.7531], ["O", 0.8002, 0.4872, 0.8099], ["Mg", 0.2881, 0.4163, 0.9228], ["O", 0.037, 0.4472, 0.8209], ["Mg", 0.8525, 0.9396, 0.8437], ["O", 0.3567, 0.9944, 0.8953], ["Mg", 0.0037, 0.8323, 0.7093], ["Mg", 0.9455, 0.7291, 0.5355], ["Mg", 0.5003, 0.5516, 0.5999], ["O", 0.2475, 0.9988, 0.538], ["O", 0.2592, 0.8351, 0.6135], ["O", 0.2321, 0.4267, 0.5299], ["O", 0.7713, 0.4813, 0.6876], ["O", 0.3361, 0.3696, 0.7162], ["O", 0.5192, 0.2386, 0.9566], ["O", 0.5597, 0.0769, 0.8954], ["O", 0.7375, 0.0623, 0.7695], ["O", 0.8213, 0.2595, 0.5144], ["O", 0.0651, 0.4925, 0.6685], ["Mg", 0.2379, 0.982, 0.5939], ["O", 0.9223, 0.3236, 0.9668], ["Mg", 0.7539, 0.7444, 0.8581], ["O", 0.7029, 0.2062, 0.6903], ["Mg", 0.4824, 0.3912, 0.738], ["Mg", 0.1549, 0.399, 0.7808], ["O", 0.7391, 0.2347, 0.9166], ["Mg", 0.9147, 0.2849, 0.619], ["O", 0.763, 0.8352, 0.8143], ["O", 0.0937, 0.7874, 0.5315], ["Mg", 0.9802, 0.5907, 0.9125], ["O", 0.6198, 0.1234, 0.4771], ["O", 0.327, 0.7607, 0.5069], ["O", 0.7346, 0.8427, 0.9042], ["Mg", 0.6761, 0.7457, 0.7219], ["O", 0.9394, 0.2377, 0.8035], ["O", 0.1933, 0.2802, 0.8184], ["O", 0.112, 0.1919, 0.9676], ["Mg", 0.3752, 0.0339, 0.6899], ["O", 0.1435, 0.8985, 0.6995], ["Mg", 0.8835, 0.9976, 0.7611], ["Mg", 0.6287, 0.7294, 0.9271], ["O", 0.4623, 0.7117, 0.624], ["Mg", 0.9617, 0.3095, 0.4943], ["O", 0.1208, 0.6044, 0.4827], ["Mg", 0.657, 0.182, 0.8704], ["O", 0.5874, 0.3367, 0.5281], ["Mg", 0.3917, 0.3675, 0.6615], ["O", 0.5211, 0.8256, 0.9082], ["O", 0.1586, 0.8544, 0.8486], ["O", 0.8937, 0.8571, 0.9742], ["Mg", 0.1736, 0.4162, 0.6433], ["Mg", 0.7971, 0.3639, 0.9371], ["O", 0.9977, 0.0303, 0.5148], ["Mg", 0.1816, 0.7376, 0.5768], ["Mg", 0.5548, 0.0062, 0.5451], ["Mg", 0.6202, 0.5148, 0.6946], ["O", 0.3379, 0.7637, 0.7583], ["O", 0.5331, 0.6305, 0.5497], ["Mg", 0.0912, 0.986, 0.8233], ["Mg", 0.5177, 0.7669, 0.5749], ["Mg", 0.233, 0.2619, 0.7095], ["Mg", 0.3831, 0.8613, 0.9239], ["Mg", 0.2361, 0.157, 0.787], ["O", 0.8696, 0.8709, 0.7321], ["O", 0.2754, 0.5803, 0.8363], ["Mg", 0.4628, 0.8113, 0.7843], ["Mg", 0.1206, 0.6364, 0.677], ["O", 0.7964, 0.6667, 0.7387], ["Mg", 0.4726, 0.0905, 0.6146], ["O", 0.8897, 0.4672, 0.9087], ["O", 0.2217, 0.28, 0.6549], ["Mg", 0.2676, 0.8149, 0.7128], ["O", 0.4219, 0.4882, 0.9047], ["O", 0.2733, 0.6691, 0.6874], ["O", 0.4878, 0.1428, 0.5596], ["Mg", 0.9159, 0.1492, 0.5406], ["O", 0.0992, 0.6503, 0.8812], ["O", 0.3953, 0.8749, 0.6892], ["O", 0.9574, 0.9354, 0.8053], ["Mg", 0.5495, 0.9201, 0.6996], ["O", 0.984, 0.5998, 0.5604], ["O", 0.3767, 0.8492, 0.9811], ["Mg", 0.3478, 0.122, 0.5333], ["O", 0.536, 0.3939, 0.6806], ["Mg", 0.3602, 0.9003, 0.5238], ["O", 0.3061, 0.7312, 0.9094], ["Mg", 0.1374, 0.1146, 0.5302], ["O", 0.6678, 0.4538, 0.9345], ["Mg", 0.5186, 0.2933, 0.5807], ["O", 0.5189, 0.2538, 0.7629], ["O", 0.4151, 0.5589, 0.7448], ["Mg", 0.4513, 0.0175, 0.8519], ["O", 0.1406, 0.4338, 0.9053], ["Mg", 0.0074, 0.5385, 0.6137], ["Mg", 0.0726, 0.1328, 0.9158], ["O", 0.5112, 0.4417, 0.8161], ["O", 0.9559, 0.867, 0.6556], ["O", 0.8939, 0.1441, 0.5955], ["O", 0.2997, 0.2427, 0.9125], ["O", 0.9745, 0.683, 0.8043], ["O", 0.7311, 0.5025, 0.5418], ["Mg", 0.6298, 0.1548, 0.7374], ["Mg", 0.2927, 0.1954, 0.6196], ["O", 0.4498, 0.2394, 0.6316], ["Mg", 0.7532, 0.5579, 0.9008], ["O", 0.6696, 0.2546, 0.8229], ["Mg", 0.4072, 0.8764, 0.6307], ["Mg", 0.8489, 0.1393, 0.6859], ["Mg", 0.6412, 0.1485, 0.9451], ["O", 0.022, 0.685, 0.7146], ["O", 0.7042, 0.0119, 0.9535], ["O", 0.5829, 0.8413, 0.7494], ["Mg", 0.1521, 0.3177, 0.557], ["O", 0.2398, 0.1942, 0.567], ["Mg", 0.1736, 0.6713, 0.934], ["O", 0.6245, 0.5858, 0.4692], ["Mg", 0.5312, 0.5648, 0.7825], ["Mg", 0.1075, 0.5234, 0.5326], ["Mg", 0.2118, 0.9567, 0.888], ["Mg", 0.0185, 0.1857, 0.7605], ["Mg", 0.6146, 0.7075, 0.6444]]}, "definitions": "The barrier for holes is the channel's valence edge less the insulator's, and that for electrons is the insulator's conduction edge less the channel's. By our own rule, the glass's valence edge passes over one filled level for every 20 anions, which in oxides usually puts it 0.2 to 0.7 eV under the highest, and with nitrogen can put it further. Its conduction edge passes over up to as many empty levels that are spread over fewer than ten atoms.", "notes_on_the_results": {"caveats": ["The channel has next to no gap in this calculation, and any that the real one has would lower the barrier for electrons."]}, "run_times": ["r²SCAN and HSE06 on the channel's crystal in our DFT code (8 atoms): 296 s on 16 vCPUs (Intel Xeon).", "melt, quench and vibrations of the glass with PET-MAD, 6 runs (132 atoms): 2,167 to 2,276 s each on 4 vCPUs (AMD EPYC).", "r²SCAN relaxation of the glass in our DFT code, 6 runs (132 atoms): 111 to 925 s each on 16 vCPUs (AMD EPYC, Intel Xeon).", "levels of the glass in our DFT code, once with HSE06 and twice with dielectric-dependent PBE0, 6 runs (132 atoms): 323 to 548 s each on 16 vCPUs (AMD EPYC).", "melt and quench of the insulator on the channel with PET-MAD, 10 runs (314 atoms): 749 to 1,890 s each on 16 vCPUs (AMD EPYC, Intel Xeon).", "r²SCAN relaxation of the stack in our DFT code, 10 runs (314 atoms): 381 to 1,408 s each on 16 vCPUs (AMD EPYC, Intel Xeon)."]}